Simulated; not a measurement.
{"formula": "Nb3Mn8Al", "space_group": "Cm", "property": "plasma frequency and Fermi velocity", "method": {"name": "r²SCAN", "program": "The DFT code and BoltzTraP2 26.3.1", "known_error": "In our tests on 28 metals, its plasma frequencies missed the measured ones by 13% in the median and were mostly too high, most of all in the magnets Fe and FeSn, at 1.7 and 2.6 times the measured."}, "notes": ["BoltzTraP2 interpolated the bands from 1246 irreducible k-points. The sums over the Fermi surface are at 300 K, without spin–orbit coupling. The plasma frequency is Drude's, unscreened. All electrons are taken to have one mean free path λ, which isn't calculated. Correlations that make electrons heavier are left out.", "These are the figures of the magnetic order that is given, and can change much with that order.", "The remaining notes are on the crystal's structure and ground state.", "A non-collinear magnetic order, of which none was calculated, may be lower.", "r²SCAN can give a metal moments that are too large, or that the real one lacks, and can choose the wrong order."], "values": {"plasma_frequency_eV": 1.47, "rms_fermi_velocity_1e5_m_per_s": 1.3, "resistivity_times_mean_free_path_1e-16_ohm_m2": 32.9, "lowest_plasma_frequency_eV": 0.91, "highest_plasma_frequency_eV": 2.06, "resistivity_times_mean_free_path_along_best_axis_1e-16_ohm_m2": 18.2, "resistivity_times_mean_free_path_along_worst_axis_1e-16_ohm_m2": 73.9}, "structure": {"cell": {"a": 8.536, "b": 5.054, "c": 7.943, "beta": 90.34}, "sites": [["Nb", "2a", 0, 0, 0], ["Nb", "2a", 0.0053, 0, 0.6434], ["Nb", "2a", 0.3178, 0, 0.1456], ["Mn", "2a", 0.49, 0, 0.8186], ["Mn", "2a", 0.6586, 0, 0.0706], ["Mn", "2a", 0.6674, 0, 0.5713], ["Mn", "2a", 0.838, 0, 0.3174], ["Mn", "4b", 0.0759, 0.246, 0.328], ["Mn", "4b", 0.2514, 0.2466, 0.8222], ["Al", "2a", 0.3271, 0, 0.5093]], "relaxed_in": "r²SCAN", "starting_structure": "a calculated one from the Materials Project"}, "ground_state": {"method": "r²SCAN", "program": "dft", "energy_above_hull_meV_per_atom": 28, "magnetic_order": "antiferromagnetic"}, "notes_on_the_results": {"notes": ["The plasma frequency is 2.06 eV along c, 1.21 along b and 0.91 along a, with a root mean square of 1.47. On their own k-mesh, these sums have 0.70 states per eV and atom at the Fermi level.", "The resistivity times λ is 18.2 × 10⁻¹⁶ Ω m² along c, 44.2 along b and 73.9 along a, with a harmonic mean of 32.9.", "The remaining notes are on the crystal's structure and ground state.", "The crystal's relaxation began in space group P3m1 with 12 atoms in the primitive cell, and didn't keep that symmetry."]}, "run_times": {"this_property": ["r²SCAN single point with band energies, 15 runs (24 atoms, 280 k-points, spin-polarised): from 89 s (bands at 70 k-points) to 3.2 min (bands at 249 k-points) on 16 vCPUs (AMD EPYC), summing to 42 min.", "BoltzTraP2, band interpolation and Boltzmann transport, 4 runs (24 atoms): from 3 s (24 bands, 70 irreducible k-points) to 11 s (26 bands, 1,246 irreducible k-points) on 4 vCPUs (AMD EPYC), summing to 24 s.", "Together these used 11 vCPU-hours."]}}